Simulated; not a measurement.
{"formula": "ReB4", "space_group": "P6_3/mmc", "property": "the elastic constants, and the bulk, shear and Young's moduli", "method": {"name": "small strains, starting from the crystal as relaxed in r²SCAN", "program": "our DFT code", "run_in": "r²SCAN", "as_run": ["Our DFT code strained the relaxed crystal, in r²SCAN."], "by_quantity": ["bulk modulus: r²SCAN, Hill's mean"], "in_general": "The cell is strained slightly along each independent direction, its atoms are relaxed, and the elastic constants are read from the stresses, in the ground state's own method and magnetic order. The moduli are Hill's means for a dense polycrystal at 0 K. They say how a perfect crystal gives at first, and nothing of when it yields or breaks. Our DFT code, VASP or ABINIT gives the forces and stresses, and our own scripts fit the constants to them. Outside our DFT code they also relax the atoms, and they correct VASP's stress for its cutoff."}, "notes": ["Our DFT code strained the relaxed crystal, in r²SCAN."], "values": {"bulk_modulus_in_GPa": 322, "shear_modulus_in_GPa": 241, "Young's_modulus_in_GPa": 579}, "structure": {"cell": {"a": 2.929, "c": 10.779}, "sites": [["Re", "2c", "1/3", "2/3", 0.25], ["B", "4f", "1/3", "2/3", 0.0418], ["B", "4f", "1/3", "2/3", 0.6155]], "relaxed_in": "r²SCAN", "starting_structure": "a guess, made by putting its elements into the structure of WB4 from the Open Quantum Materials Database"}, "notes_on_the_results": {"notes": ["Elastic constants in GPa (atoms relaxed under strains of about 2%, x along a and y in the plane of a and b): C₁₁ = 600, C₁₂ = 123, C₁₃ = 120, C₃₃ = 1059, C₄₄ = 191.", "A polycrystal, by Hill's mean: bulk modulus 322 GPa, shear modulus 241 GPa, Young's modulus 579 GPa, Poisson's ratio 0.20."]}, "run_times": {"this_calculation": ["Our DFT code, r²SCAN relaxation in a fixed cell for the elastic constants, 4 runs (10 atoms, 3,703 k-points): from 10 s (4 steps) to 65 s (5 steps) on 16 vCPUs, summing to 2.5 min."]}}